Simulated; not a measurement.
{"formula": "Cu2ZnSnS4", "space_group": "Pmn2_1", "property": "electronic permittivity and Born charges", "method": {"name": "HSE06 perturbation theory, with the ions held, on the structure from r²SCAN", "program": "dft", "known_error": "In our tests of HSE06 on 19 crystals without moments, the electronic permittivity was typically 2% from the measured one, and at worst 35% too low."}, "notes": ["The structure's stability wasn't tested in HSE06.", "The values leave out spin–orbit coupling.", "The remaining notes are on the crystal's structure and ground state.", "A real form can lie above another if it is made at high pressure or temperature. DFT can also misrank two forms, as r²SCAN puts rutile above anatase, and hcp Co above bcc.", "r²SCAN puts Cu's and Ag's filled d levels too high, so such a compound's gap is typically 0.6 to 1.1 eV too narrow, and can close."], "caution": "Some of these results are doubtful; see the notes after them.", "structure": {"cell": {"a": 7.607, "b": 6.615, "c": 6.304}, "sites": [["Cu", "4b", 0.2508, 0.1683, 0], ["Zn", "2a", 0, 0.3341, 0.4953], ["Sn", "2a", 0, 0.664, 0.9957], ["S", "2a", 0, 0.3177, 0.867], ["S", "2a", 0, 0.671, 0.383], ["S", "4b", 0.2432, 0.1554, 0.3628]], "relaxed_in": "r²SCAN", "starting_structure": "a calculated one from the Materials Project"}, "values": {"electronic_permittivity": null, "refractive_index": null, "principal_refractive_indices": null, "birefringence": null, "reflectance_below_the_gap": null, "electronic_polarisability_Å3_per_formula_unit": null, "electronic_permittivity_tensor": null, "born_charges_e": null}, "ground_state": {"method": "r²SCAN", "program": "dft", "energy_above_hull_meV_per_atom": 10, "magnetic_order": "none"}, "notes_on_the_results": {"notes": ["The numbers that follow are only as calculated, and are too unsure to count as results. The response to a field didn't converge with the k-points of our usual mesh, and a run on a finer one gave no result.", "Electronic permittivity ε∞, with the ions held: 6.40 along a, 6.74 along b and 6.92 along c, with a mean of 6.69. Well below the gap and above the vibrations, the mean gives a refractive index of 2.586, and the birefringence is 0.100.", "Born charges in e, as means over directions: Cu +0.74, Zn +2.06 (principal values +1.82, +2.14 and +2.21), Sn +3.08, S1 −1.69 (principal values −2.45, −1.56 and −1.05), S2 −1.62 (principal values −2.38, −1.44 and −1.05), S3 −1.65 (principal values −2.28, −1.50 and −1.17).", "Where the gap without exact exchange is narrow or closed, as it is here, HSE06's electronic permittivity can be far off.", "The remaining notes are on the crystal's structure and ground state.", "Another structure of this formula, a measured one (COD 4328658) in space group I-4, lies 8 meV per atom below the crystal."]}, "run_times": {"this_property": ["HSE06 single point (16 atoms, 36 k-points): 36 s on 16 vCPUs (AMD EPYC).", "HSE06 DFPT permittivity and Born charges with their ground state (16 atoms, 36 k-points): 24 min on 32 vCPUs (AMD EPYC).", "HSE06 DFPT permittivity and Born charges with their ground state, unfinished (16 atoms, 108 k-points): 10 h on 32 vCPUs (AMD EPYC).", "Together these used 333 vCPU-hours."]}}